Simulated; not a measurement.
{"material": "amorphous Ti₀.₆Hf₀.₄O₂ on Si", "family": "amorphous insulators on silicon, germanium and other cubic channels", "design": {"channel": "Si", "host": "Ti", "guest": "Hf", "share": 0.4, "nitrogen": 0}, "what": "one periodic stack of amorphous Ti₀.₆Hf₀.₄O₂ and Si(001), with two interfaces", "formula": "Hf15Ti23O92Si88", "method": "A stack is periodic, with two abrupt interfaces on Si(001), and has no native oxide, interlayer, hydrogen or fixed charge. The insulator has just enough extra anions to take the electrons of the faces' cut bonds. The insulator was melted and quenched between the faces by the learned potential PET-MAD, with every mass set to 25 u, under restraints that keep the channel whole, its back bonds free of anions, the anions apart and the film unpolarised. Then r²SCAN relaxed it for up to about eight steps at one k-point, with the channel's inner planes held, and lined up the two sides by the potentials at their atoms. The insulator's edges are medians over 6 cells of the glass alone, which PET-MAD quenched and r²SCAN relaxed. They are from PBE0 with 1/ε∞ of exact exchange, in one snapshot of PET-MAD's zero-point and 300 K vibrations. The channel's edges are HSE06's at r²SCAN's lattice, with the valence edge raised as spin–orbit coupling raises r²SCAN's. The code is our DFT code, but for the channel's lattice and spin–orbit shift and the glass's ε∞, which are VASP's.", "check_against_measurements": {"summary": "This method failed its check, against internal photoemission from one group on 12 channels and photoemission from seven groups on silicon. Between channels, a change in the insulator's conduction edge over the channel's valence edge was 0.68 eV off (root mean square), where 0.5 was allowed and predicting no change gives 0.70. A change of insulator was 0.69 eV off for electrons, against 0.64, and 0.87 for holes, against 0.92. Without silica, both were about twice as far off as predicting no change. Against internal photoemission, the conduction edges of insulators other than silica lay 0.5 eV too low on silicon, on average, and 0.5 eV too high on germanium. Barriers for holes were 0.7 eV too high on average, and Al₂O₃'s and HfO₂'s on silicon 0.9 to 2.3 eV too high. Nine of the alloy channels weren't compared, SiGe among them. The channel's gap, which the barrier for electrons subtracts, is unchecked, as are the density, the permittivity and the bonds.", "properties": {}}, "caveats": ["The potential feels no long-range field, and it sets where the ions near the interface end up, and so the interface's dipole. Melting eight pairs again in r²SCAN moved their mean barriers by up to 0.7 eV, and the standard errors leave that out.", "A stack has a gap if r²SCAN gives it over 0.3 eV at its one k-point. The others are averaged in, and the mean is unsound if they are the majority.", "By our own rule, a cell is partly crystallised if its cations' strongest Bragg peak is over half a perfect crystal's. Glassy ones have 0.15 to 0.4 of it, and some lie between.", "The hybrid's gaps of these glasses can miss those of real films by about 2 eV either way. Silica's is 9.9 eV against a measured 8.9 (Afanas'ev and Stesmans, 2000)."], "against_photoemission": "This very pair wasn't compared. In the check's TiO₂ on Si, the barrier for holes is 1.13 eV above one group's measured value. This design may miss by another amount.", "this_stack": {"electron_barrier_ev": 0.171, "hole_barrier_ev": 3.626, "r2scan_gap_at_one_k_point_ev": 0.196}, "mean_of_all_stacks": {"electron_barrier_ev": 0.3, "hole_barrier_ev": 3.497, "percent_with_a_gap": 60.0}, "partly_crystallised": false, "strongest_bragg_peak_of_the_cations": 0.336, "mean_atom_of_the_channel_faces": {"bonds_to_insulator_anions": 2.0, "bonds_to_insulator_cations": 0.0, "bonds_along_the_face": 0.0, "share_with_under_four_bonds": 0.0}, "largest_force_left_ev_angstrom": 0.045, "quench_ps": 13.8, "structure_from_learned_potential": {"lattice_angstrom": [[10.88, 0.0, 0.0], [0.0, 10.88, 0.0], [0.0, 0.0, 30.378]], "sites_fractional": [["Si", 0.9713, 0.9824, 0.4528], ["Si", 0.2731, 0.2605, 0.4492], ["Si", 0.0048, 0.5107, 0.4546], ["Si", 0.2256, 0.7075, 0.4539], ["Si", 0.5216, 0.0146, 0.4439], ["Si", 0.7229, 0.2234, 0.444], ["Si", 0.4648, 0.4831, 0.4501], ["Si", 0.7706, 0.7682, 0.4443], ["Si", 0.1186, 0.3688, 0.4083], ["Si", 0.3758, 0.1231, 0.402], ["Si", 0.1268, 0.872, 0.4114], ["Si", 0.3632, 0.6181, 0.402], ["Si", 0.6173, 0.3784, 0.4055], ["Si", 0.8724, 0.1198, 0.4024], ["Si", 0.6247, 0.8703, 0.4005], ["Si", 0.8766, 0.619, 0.4039], ["Si", 0.9989, 0.2484, 0.3598], ["Si", 0.2461, 0.9949, 0.3609], ["Si", 0.0029, 0.7508, 0.3608], ["Si", 0.2407, 0.4919, 0.3586], ["Si", 0.4994, 0.2515, 0.3581], ["Si", 0.7488, 0.9971, 0.3568], ["Si", 0.4942, 0.7448, 0.3587], ["Si", 0.7471, 0.4982, 0.3596], ["Si", 0.125, 0.125, 0.3134], ["Si", 0.375, 0.375, 0.3134], ["Si", 0.125, 0.625, 0.3134], ["Si", 0.375, 0.875, 0.3134], ["Si", 0.625, 0.125, 0.3134], ["Si", 0.875, 0.375, 0.3134], ["Si", 0.625, 0.625, 0.3134], ["Si", 0.875, 0.875, 0.3134], ["Si", 0.0, 0.0, 0.2686], ["Si", 0.25, 0.25, 0.2686], ["Si", 0.0, 0.5, 0.2686], ["Si", 0.25, 0.75, 0.2686], ["Si", 0.5, 0.0, 0.2686], ["Si", 0.75, 0.25, 0.2686], ["Si", 0.5, 0.5, 0.2686], ["Si", 0.75, 0.75, 0.2686], ["Si", 0.125, 0.375, 0.2238], ["Si", 0.375, 0.125, 0.2238], ["Si", 0.125, 0.875, 0.2238], ["Si", 0.375, 0.625, 0.2238], ["Si", 0.625, 0.375, 0.2238], ["Si", 0.875, 0.125, 0.2238], ["Si", 0.625, 0.875, 0.2238], ["Si", 0.875, 0.625, 0.2238], ["Si", 0.0, 0.25, 0.1791], ["Si", 0.25, 0.0, 0.1791], ["Si", 0.0, 0.75, 0.1791], ["Si", 0.25, 0.5, 0.1791], ["Si", 0.5, 0.25, 0.1791], ["Si", 0.75, 0.0, 0.1791], ["Si", 0.5, 0.75, 0.1791], ["Si", 0.75, 0.5, 0.1791], ["Si", 0.125, 0.125, 0.1343], ["Si", 0.375, 0.375, 0.1343], ["Si", 0.125, 0.625, 0.1343], ["Si", 0.375, 0.875, 0.1343], ["Si", 0.625, 0.125, 0.1343], ["Si", 0.875, 0.375, 0.1343], ["Si", 0.625, 0.625, 0.1343], ["Si", 0.875, 0.875, 0.1343], ["Si", 0.0032, 0.0025, 0.0901], ["Si", 0.2521, 0.248, 0.0873], ["Si", 0.0022, 0.5048, 0.0871], ["Si", 0.2461, 0.7499, 0.0895], ["Si", 0.4969, 0.0051, 0.0888], ["Si", 0.7538, 0.2465, 0.0902], ["Si", 0.502, 0.5008, 0.0894], ["Si", 0.7539, 0.7441, 0.0891], ["Si", 0.1307, 0.3787, 0.0431], ["Si", 0.3811, 0.1313, 0.0387], ["Si", 0.1251, 0.8797, 0.0446], ["Si", 0.3745, 0.6278, 0.0458], ["Si", 0.6304, 0.3718, 0.0466], ["Si", 0.8885, 0.133, 0.0448], ["Si", 0.6236, 0.8713, 0.049], ["Si", 0.8838, 0.635, 0.0389], ["Si", 0.9937, 0.2767, 0.9951], ["Si", 0.272, 0.977, 0.9993], ["Si", 0.974, 0.8044, 0.9936], ["Si", 0.2744, 0.4868, 0.9995], ["Si", 0.4913, 0.2846, 0.9947], ["Si", 0.7576, 0.9955, 0.0108], ["Si", 0.4804, 0.7716, 0.0026], ["Si", 0.7788, 0.4719, 0.0042], ["O", 0.689, 0.4284, 0.5511], ["O", 0.7182, 0.5831, 0.7409], ["Hf", 0.2239, 0.5979, 0.8912], ["Ti", 0.719, 0.7472, 0.5486], ["O", 0.6317, 0.5772, 0.6495], ["O", 0.075, 0.6658, 0.8589], ["Hf", 0.5268, 0.2337, 0.6681], ["O", 0.1963, 0.8615, 0.8282], ["O", 0.225, 0.5383, 0.9529], ["O", 0.4757, 0.4489, 0.7895], ["O", 0.5109, 0.5025, 0.8864], ["O", 0.4152, 0.8226, 0.5658], ["Hf", 0.1794, 0.5573, 0.7373], ["Ti", 0.6546, 0.1126, 0.9218], ["O", 0.6572, 0.9052, 0.5565], ["O", 0.9203, 0.1536, 0.6476], ["O", 0.7338, 0.8887, 0.662], ["O", 0.1071, 0.5642, 0.6038], ["Ti", 0.832, 0.368, 0.5345], ["O", 0.0547, 0.2446, 0.9472], ["Ti", 0.2883, 0.0667, 0.8183], ["O", 0.3315, 0.6246, 0.8361], ["O", 0.5268, 0.1175, 0.8825], ["O", 0.2705, 0.5845, 0.6745], ["Ti", 0.1032, 0.9671, 0.6359], ["O", 0.2068, 0.8459, 0.6559], ["Ti", 0.5831, 0.9656, 0.6843], ["O", 0.6229, 0.1184, 0.4591], ["O", 0.8825, 0.6604, 0.6621], ["O", 0.8308, 0.3664, 0.69], ["Ti", 0.038, 0.7959, 0.8131], ["O", 0.2565, 0.3302, 0.5717], ["Hf", 0.8129, 0.8428, 0.88], ["Ti", 0.8035, 0.2728, 0.846], ["O", 0.9934, 0.0361, 0.5027], ["O", 0.8869, 0.4305, 0.6035], ["O", 0.4706, 0.9499, 0.4885], ["O", 0.1972, 0.082, 0.8696], ["Ti", 0.4956, 0.9549, 0.5478], ["O", 0.3867, 0.5541, 0.5827], ["O", 0.8341, 0.3358, 0.778], ["Ti", 0.7328, 0.9782, 0.7738], ["O", 0.8458, 0.0596, 0.734], ["O", 0.3666, 0.2099, 0.7127], ["O", 0.0332, 0.4936, 0.7818], ["O", 0.8543, 0.8967, 0.9877], ["Hf", 0.5708, 0.4792, 0.6015], ["Ti", 0.8276, 0.2969, 0.6351], ["O", 0.5294, 0.7047, 0.9577], ["O", 0.9936, 0.935, 0.7788], ["O", 0.883, 0.3758, 0.9866], ["O", 0.8022, 0.1031, 0.8129], ["O", 0.7338, 0.6881, 0.8982], ["O", 0.9427, 0.4638, 0.5004], ["O", 0.4154, 0.102, 0.563], ["O", 0.9928, 0.9254, 0.6821], ["O", 0.5254, 0.7952, 0.6832], ["Hf", 0.1297, 0.9245, 0.7297], ["O", 0.0352, 0.2487, 0.7353], ["O", 0.9629, 0.9518, 0.5972], ["O", 0.6715, 0.5533, 0.8195], ["O", 0.9841, 0.8973, 0.8643], ["Ti", 0.3997, 0.3101, 0.7611], ["O", 0.1857, 0.3202, 0.6586], ["O", 0.1095, 0.4436, 0.8712], ["O", 0.4698, 0.0547, 0.6572], ["O", 0.3103, 0.8803, 0.7355], ["Ti", 0.4987, 0.5711, 0.8289], ["Ti", 0.9445, 0.5911, 0.6123], ["O", 0.7159, 0.7156, 0.49], ["O", 0.8815, 0.2196, 0.5664], ["O", 0.3842, 0.3887, 0.9886], ["Ti", 0.2691, 0.1793, 0.5535], ["O", 0.1425, 0.0893, 0.5844], ["O", 0.3783, 0.2175, 0.8115], ["O", 0.3823, 0.878, 0.9888], ["O", 0.2639, 0.7675, 0.9079], ["O", 0.0002, 0.2228, 0.8397], ["O", 0.2535, 0.3863, 0.7492], ["O", 0.0258, 0.7999, 0.9436], ["O", 0.3074, 0.3118, 0.8911], ["O", 0.747, 0.8122, 0.7451], ["O", 0.6397, 0.3126, 0.8311], ["O", 0.3448, 0.6575, 0.7462], ["O", 0.8846, 0.6897, 0.8172], ["Ti", 0.4211, 0.6644, 0.5388], ["O", 0.5638, 0.3153, 0.7289], ["Hf", 0.9724, 0.1278, 0.7837], ["O", 0.1104, 0.6148, 0.4644], ["O", 0.7864, 0.2769, 0.4876], ["Hf", 0.6702, 0.4166, 0.7707], ["Hf", 0.7201, 0.7012, 0.6853], ["O", 0.6995, 0.5061, 0.9604], ["Ti", 0.1946, 0.2282, 0.7039], ["O", 0.6867, 0.1142, 0.6722], ["Hf", 0.3489, 0.7506, 0.6875], ["Ti", 0.6169, 0.6002, 0.9241], ["Ti", 0.7215, 0.7049, 0.7927], ["Hf", 0.3509, 0.7894, 0.7958], ["O", 0.1135, 0.7377, 0.7578], ["O", 0.4066, 0.9584, 0.8149], ["O", 0.5938, 0.0065, 0.745], ["O", 0.862, 0.4299, 0.8601], ["Ti", 0.9798, 0.0808, 0.5607], ["O", 0.1708, 0.0788, 0.7714], ["O", 0.2339, 0.1887, 0.4942], ["O", 0.3726, 0.368, 0.4625], ["O", 0.5427, 0.2689, 0.9437], ["O", 0.4383, 0.374, 0.6365], ["O", 0.0459, 0.4952, 0.6993], ["O", 0.2964, 0.7184, 0.5005], ["Hf", 0.2529, 0.4614, 0.6201], ["Ti", 0.8403, 0.0273, 0.6741], ["O", 0.4868, 0.5612, 0.4945], ["O", 0.6675, 0.0837, 0.9819], ["Ti", 0.9488, 0.3947, 0.7312], ["O", 0.66, 0.3147, 0.6272], ["O", 0.5305, 0.727, 0.8051], ["Ti", 0.9825, 0.5231, 0.838], ["O", 0.7226, 0.9643, 0.9102], ["O", 0.2003, 0.0037, 0.9536], ["O", 0.1672, 0.0705, 0.682], ["O", 0.7733, 0.2149, 0.9001], ["O", 0.5908, 0.6536, 0.5654], ["Hf", 0.131, 0.2608, 0.8886], ["O", 0.7234, 0.8665, 0.8237], ["Hf", 0.1469, 0.8996, 0.9029], ["O", 0.8613, 0.6859, 0.572], ["O", 0.8703, 0.873, 0.4594], ["Hf", 0.4817, 0.2903, 0.8777]]}, "structure_after_r2scan": {"lattice_angstrom": [[10.88, 0.0, 0.0], [0.0, 10.88, 0.0], [0.0, 0.0, 30.378]], "sites_fractional": [["Si", 0.9715, 0.9834, 0.4515], ["Si", 0.2752, 0.2647, 0.4482], ["Si", 0.0081, 0.5158, 0.4525], ["Si", 0.2275, 0.7107, 0.4525], ["Si", 0.5229, 0.0184, 0.4432], ["Si", 0.7236, 0.2241, 0.4433], ["Si", 0.4663, 0.4848, 0.4489], ["Si", 0.7716, 0.7725, 0.4436], ["Si", 0.1193, 0.3705, 0.4083], ["Si", 0.3763, 0.1258, 0.4018], ["Si", 0.1284, 0.8749, 0.4116], ["Si", 0.3647, 0.6203, 0.4017], ["Si", 0.6194, 0.3804, 0.4058], ["Si", 0.8728, 0.1209, 0.4022], ["Si", 0.6251, 0.8731, 0.4005], ["Si", 0.8768, 0.6228, 0.4036], ["Si", 0.9998, 0.2492, 0.3595], ["Si", 0.2473, 0.9966, 0.3604], ["Si", 0.0042, 0.7528, 0.3604], ["Si", 0.242, 0.4929, 0.3584], ["Si", 0.5012, 0.2531, 0.358], ["Si", 0.7497, 0.9981, 0.3564], ["Si", 0.4957, 0.7463, 0.3584], ["Si", 0.7484, 0.4996, 0.3593], ["Si", 0.125, 0.125, 0.3134], ["Si", 0.375, 0.375, 0.3134], ["Si", 0.125, 0.625, 0.3134], ["Si", 0.375, 0.875, 0.3134], ["Si", 0.625, 0.125, 0.3134], ["Si", 0.875, 0.375, 0.3134], ["Si", 0.625, 0.625, 0.3134], ["Si", 0.875, 0.875, 0.3134], ["Si", 0.0, 0.0, 0.2686], ["Si", 0.25, 0.25, 0.2686], ["Si", 0.0, 0.5, 0.2686], ["Si", 0.25, 0.75, 0.2686], ["Si", 0.5, 0.0, 0.2686], ["Si", 0.75, 0.25, 0.2686], ["Si", 0.5, 0.5, 0.2686], ["Si", 0.75, 0.75, 0.2686], ["Si", 0.125, 0.375, 0.2238], ["Si", 0.375, 0.125, 0.2238], ["Si", 0.125, 0.875, 0.2238], ["Si", 0.375, 0.625, 0.2238], ["Si", 0.625, 0.375, 0.2238], ["Si", 0.875, 0.125, 0.2238], ["Si", 0.625, 0.875, 0.2238], ["Si", 0.875, 0.625, 0.2238], ["Si", 0.0, 0.25, 0.1791], ["Si", 0.25, 0.0, 0.1791], ["Si", 0.0, 0.75, 0.1791], ["Si", 0.25, 0.5, 0.1791], ["Si", 0.5, 0.25, 0.1791], ["Si", 0.75, 0.0, 0.1791], ["Si", 0.5, 0.75, 0.1791], ["Si", 0.75, 0.5, 0.1791], ["Si", 0.125, 0.125, 0.1343], ["Si", 0.375, 0.375, 0.1343], ["Si", 0.125, 0.625, 0.1343], ["Si", 0.375, 0.875, 0.1343], ["Si", 0.625, 0.125, 0.1343], ["Si", 0.875, 0.375, 0.1343], ["Si", 0.625, 0.625, 0.1343], ["Si", 0.875, 0.875, 0.1343], ["Si", 0.0026, 0.0019, 0.0893], ["Si", 0.2521, 0.2483, 0.0872], ["Si", 0.0018, 0.5051, 0.087], ["Si", 0.2445, 0.7501, 0.0889], ["Si", 0.495, 0.0059, 0.089], ["Si", 0.754, 0.246, 0.0898], ["Si", 0.5014, 0.5011, 0.0893], ["Si", 0.7531, 0.7449, 0.0892], ["Si", 0.1301, 0.3787, 0.043], ["Si", 0.3791, 0.1308, 0.0379], ["Si", 0.1218, 0.8779, 0.0422], ["Si", 0.3734, 0.6274, 0.0452], ["Si", 0.6291, 0.3713, 0.0463], ["Si", 0.8873, 0.1313, 0.0435], ["Si", 0.6204, 0.871, 0.0498], ["Si", 0.8814, 0.6343, 0.0383], ["Si", 0.9938, 0.2767, 0.9953], ["Si", 0.2702, 0.9762, 0.9985], ["Si", 0.966, 0.8035, 0.9919], ["Si", 0.2738, 0.486, 0.9992], ["Si", 0.4899, 0.2848, 0.9949], ["Si", 0.7522, 0.9941, 0.0109], ["Si", 0.4787, 0.7729, 0.003], ["Si", 0.7786, 0.4698, 0.0044], ["O", 0.6918, 0.4333, 0.5486], ["O", 0.7305, 0.5832, 0.7395], ["Hf", 0.2307, 0.5971, 0.8905], ["Ti", 0.7224, 0.7522, 0.5469], ["O", 0.6392, 0.5792, 0.6484], ["O", 0.0815, 0.6626, 0.858], ["Hf", 0.5371, 0.2376, 0.6669], ["O", 0.2046, 0.8518, 0.8279], ["O", 0.2242, 0.5361, 0.9521], ["O", 0.4854, 0.4582, 0.7873], ["O", 0.5186, 0.5066, 0.8858], ["O", 0.4212, 0.8274, 0.565], ["Hf", 0.1861, 0.5611, 0.7352], ["Ti", 0.6581, 0.1151, 0.9209], ["O", 0.662, 0.9102, 0.5553], ["O", 0.9252, 0.1476, 0.6438], ["O", 0.742, 0.8928, 0.6636], ["O", 0.1121, 0.5659, 0.6027], ["Ti", 0.8358, 0.373, 0.5318], ["O", 0.057, 0.2454, 0.9471], ["Ti", 0.3007, 0.0798, 0.8171], ["O", 0.343, 0.6304, 0.8369], ["O", 0.533, 0.1214, 0.8808], ["O", 0.2794, 0.5889, 0.6728], ["Ti", 0.1083, 0.9716, 0.6343], ["O", 0.2132, 0.8515, 0.6563], ["Ti", 0.5919, 0.9683, 0.687], ["O", 0.6229, 0.1216, 0.4601], ["O", 0.8867, 0.6628, 0.6597], ["O", 0.8476, 0.3605, 0.6854], ["Ti", 0.045, 0.7949, 0.8107], ["O", 0.2644, 0.3354, 0.5701], ["Hf", 0.8383, 0.8424, 0.8914], ["Ti", 0.8087, 0.2733, 0.8461], ["O", 0.9977, 0.0419, 0.5014], ["O", 0.89, 0.4352, 0.6001], ["O", 0.4707, 0.9521, 0.4877], ["O", 0.205, 0.0816, 0.8677], ["Ti", 0.4997, 0.9593, 0.5465], ["O", 0.3933, 0.5583, 0.5814], ["O", 0.8433, 0.3404, 0.7753], ["Ti", 0.7457, 0.9773, 0.7772], ["O", 0.8537, 0.0623, 0.7357], ["O", 0.3771, 0.2145, 0.7111], ["O", 0.0524, 0.4889, 0.7802], ["O", 0.8418, 0.8915, 0.9852], ["Hf", 0.5777, 0.4839, 0.5994], ["Ti", 0.8368, 0.295, 0.6298], ["O", 0.5331, 0.7083, 0.9578], ["O", 0.0075, 0.9399, 0.7773], ["O", 0.8829, 0.3751, 0.9857], ["O", 0.8136, 0.1083, 0.814], ["O", 0.7385, 0.6922, 0.8979], ["O", 0.9446, 0.4692, 0.4986], ["O", 0.4215, 0.1069, 0.5633], ["O", 0.0003, 0.9313, 0.6811], ["O", 0.5355, 0.7965, 0.6844], ["Hf", 0.1414, 0.9285, 0.7277], ["O", 0.0456, 0.2503, 0.7338], ["O", 0.9771, 0.9487, 0.594], ["O", 0.6819, 0.5585, 0.819], ["O", 0.9929, 0.8978, 0.8602], ["Ti", 0.4111, 0.3184, 0.7587], ["O", 0.1939, 0.3246, 0.6569], ["O", 0.1205, 0.4416, 0.8704], ["O", 0.4803, 0.0562, 0.6588], ["O", 0.3205, 0.8832, 0.7346], ["Ti", 0.5099, 0.5773, 0.8281], ["Ti", 0.9485, 0.5951, 0.6095], ["O", 0.7122, 0.7185, 0.4888], ["O", 0.8892, 0.2248, 0.5656], ["O", 0.3839, 0.3891, 0.9871], ["Ti", 0.276, 0.1838, 0.5522], ["O", 0.147, 0.0972, 0.5832], ["O", 0.3914, 0.2278, 0.8096], ["O", 0.3817, 0.8786, 0.9873], ["O", 0.2585, 0.7663, 0.9102], ["O", 0.0103, 0.2242, 0.8396], ["O", 0.2641, 0.3903, 0.7461], ["O", 0.0016, 0.8079, 0.9379], ["O", 0.3152, 0.3072, 0.8902], ["O", 0.7569, 0.8148, 0.7463], ["O", 0.6481, 0.3166, 0.8298], ["O", 0.3506, 0.6617, 0.7455], ["O", 0.9048, 0.6776, 0.8107], ["Ti", 0.4257, 0.6686, 0.5362], ["O", 0.5732, 0.3232, 0.7269], ["Hf", 0.984, 0.1319, 0.7832], ["O", 0.1135, 0.6179, 0.4646], ["O", 0.7899, 0.2754, 0.4871], ["Hf", 0.68, 0.4227, 0.7699], ["Hf", 0.7266, 0.7008, 0.6854], ["O", 0.7013, 0.5062, 0.9598], ["Ti", 0.2052, 0.2333, 0.7023], ["O", 0.6943, 0.1181, 0.6745], ["Hf", 0.3577, 0.7542, 0.6865], ["Ti", 0.6213, 0.6042, 0.9245], ["Ti", 0.7399, 0.7103, 0.7946], ["Hf", 0.3614, 0.7929, 0.7955], ["O", 0.1189, 0.7416, 0.7544], ["O", 0.411, 0.9649, 0.8137], ["O", 0.6065, 0.0057, 0.7479], ["O", 0.872, 0.4305, 0.8576], ["Ti", 0.9863, 0.0833, 0.559], ["O", 0.1839, 0.084, 0.7708], ["O", 0.2374, 0.1912, 0.4937], ["O", 0.3733, 0.3719, 0.4632], ["O", 0.5437, 0.2702, 0.9438], ["O", 0.4479, 0.3774, 0.6352], ["O", 0.0514, 0.501, 0.6976], ["O", 0.3, 0.7227, 0.4995], ["Hf", 0.2608, 0.4666, 0.6178], ["Ti", 0.8462, 0.0305, 0.6758], ["O", 0.4916, 0.5635, 0.4937], ["O", 0.6614, 0.0776, 0.9802], ["Ti", 0.9564, 0.3956, 0.7283], ["O", 0.6689, 0.314, 0.6246], ["O", 0.5401, 0.7341, 0.8054], ["Ti", 0.9955, 0.5196, 0.8355], ["O", 0.7397, 0.9766, 0.9066], ["O", 0.1993, 0.0027, 0.952], ["O", 0.1755, 0.076, 0.6808], ["O", 0.7735, 0.2252, 0.9007], ["O", 0.5962, 0.6592, 0.5651], ["Hf", 0.1372, 0.2611, 0.8892], ["O", 0.754, 0.8606, 0.8267], ["Hf", 0.1526, 0.9031, 0.8997], ["O", 0.8669, 0.6895, 0.5694], ["O", 0.8705, 0.8753, 0.4616], ["Hf", 0.49, 0.2953, 0.8782]]}, "definitions": "The barrier for holes is the channel's valence edge less the insulator's, and that for electrons is the insulator's conduction edge less the channel's. By our own rule, the glass's valence edge passes over one filled level for every 20 anions, which in oxides usually puts it 0.2 to 0.7 eV under the highest, and with nitrogen can put it further. Its conduction edge passes over up to as many empty levels that are spread over fewer than ten atoms.", "run_times": ["r²SCAN and HSE06 on the channel's crystal in our DFT code (8 atoms): 26 s on 16 vCPUs (Intel Xeon).", "melt, quench and vibrations of the glass with PET-MAD, 6 runs (105 atoms): 894 to 1,101 s each on 4 vCPUs (Intel Xeon).", "r²SCAN relaxation of the glass in our DFT code, 6 runs (105 atoms): 194 to 494 s each on 16 vCPUs (AMD EPYC).", "levels of the glass in our DFT code, once with HSE06 and twice with dielectric-dependent PBE0, 6 runs (105 atoms): 345 to 821 s each on 16 vCPUs (AMD EPYC, Intel Xeon).", "melt and quench of the insulator on the channel with PET-MAD, 10 runs (218 atoms): 534 to 1,273 s each on 16 vCPUs (AMD EPYC, Intel Xeon).", "r²SCAN relaxation of the stack in our DFT code, 10 runs (218 atoms): 146 to 523 s each on 16 vCPUs (AMD EPYC, Intel Xeon)."]}